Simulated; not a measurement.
{"material": "amorphous Hf₅₀Ti₂₆Si₂₄ oxide", "family": "amorphous high-κ oxides", "design": {"base": "Hf", "second": "Si", "second_percent": 24, "third": "Ti", "third_percent": 26, "fourth": null, "fourth_percent": 0, "nitrogen": 0}, "nominal_atomic_percent": {"Hf": 16.67, "O": 66.67, "Si": 8.0, "Ti": 8.67}, "method": "The learned potential PET-MAD-S 1.6 cooled 6 melts of about 101 atoms (starting temperature 3800 to 4400 K) at 85 to 97 K/ps, with its pressure corrected to DFT's, to 45% of their starting temperature, and then to 300 K in a few ps. r²SCAN+rVV10 then relaxed each glass's atoms and volume at 0 K. Springs kept the hot anions from pairing. So fast a quench leaves more disorder than a real glass has, and the composition may really crystallise or unmix. VASP then calculated the cells in r²SCAN+rVV10 at one k-point, without spin. A cell counts as relaxed if no force is over 0.15 eV/Å. A learned potential proposes how the ions follow a strain or a field, and directions in which it slides are pinned. That can leave one cell's modulus a fifth too high. The moduli are Voigt's averages, an upper bound. Neighbours are counted within 1.32 times the cation's usual distance to its three nearest anions, and their means are over the cations. The mean bond length averages each kind of bond's median. The formation energy is from the elements' crystals and molecules, whose runs had their own cutoff and k-meshes, with no correction. The electrons' responses are plain r²SCAN's. The spectrum is of independent electrons on a finer mesh, with the empty bands raised by HSE06's shift. Tauc's line is fitted where α is 30,000 to 200,000 per cm, and no gap is given where it ends well below the cells' lowest transitions. The index is at 633 nm, from ε∞ in a finite field, with that spectrum's dispersion.", "check_against_measurements": {"summary": "Against measurements on dense films and bulk glasses of oxides and oxynitrides, this method's mean error, and its root-mean-square error in a change, were: density 1% low and 5% (45 cases); Young's modulus 18% low and 21% (29 cases); index 1% high and 3% (34 cases); dielectric constant κ 3% low and 37% (76 cases); Tauc gap 13% low and 23% (31 cases, and 1 with no value). Over amorphous materials of all sorts, they were 1% high and 2% for 50 bond lengths, and 1% high and 13% for 53 coordination numbers. No formation energy or thermal conductivity was compared.", "properties": {"density": {"bar": "met", "least_change_taken_as_resolved": "12%"}, "Young's modulus": {"bar": "missed, with an error in a change of 21% (23% among films), against a bar of 11% and 64% for predicting no change", "least_change_taken_as_resolved": "26%"}, "refractive index": {"bar": "missed, with an error in a change of 4.1% among films, against a bar of 3.5% and 19% for predicting no change", "least_change_taken_as_resolved": "7%"}, "dielectric constant κ": {"bar": "missed, with an error in a change of 37% (45% among films), against a bar of 15% and 90% for predicting no change", "least_change_taken_as_resolved": "57%"}, "Tauc gap": {"bar": "missed, with an error in a change of 23%, against a bar of 9% and 39% for predicting no change", "least_change_taken_as_resolved": "26%"}, "mean bond length": {"bar": "missed, with an error in a change of 2.7% among films, against a bar of 2% and 22% for predicting no change", "least_change_taken_as_resolved": "4%"}, "mean coordination number": {"bar": "missed, with an error in a change of 13% (15% among films), against a bar of 10% and 69% for predicting no change", "least_change_taken_as_resolved": "17%"}}}, "density_g_per_cm3": {"mean": 6.292, "standard_error": 0.045, "cells": 6}, "youngs_modulus_gpa": {"mean": 114.772, "standard_error": 6.537, "cells": 5}, "refractive_index": {"mean": 2.023, "standard_error": 0.011, "cells": 4}, "static_dielectric_constant": {"mean": 15.83, "standard_error": 0.945, "cells": 4}, "tauc_gap_ev": {"mean": 4.293, "standard_error": 0.109, "cells": 4}, "mean_coordination": {"mean": 5.51, "standard_error": 0.046, "cells": 6}, "mean_bond_length_angstrom": {"mean": 1.974, "standard_error": 0.007, "cells": 6}, "formation_energy_ev_per_atom": {"mean": -3.408, "standard_error": 0.006, "cells": 6}, "reuss_lower_bound_on_youngs_modulus_gpa": 98.374, "neighbours": {"Hf": {"O": {"number": 6.257, "median_distance_angstrom": 2.098}}, "O": {"Hf": {"number": 1.564, "median_distance_angstrom": 2.098}, "Si": {"number": 0.478, "median_distance_angstrom": 1.63}, "Ti": {"number": 0.713, "median_distance_angstrom": 1.931}}, "Si": {"O": {"number": 4.021, "median_distance_angstrom": 1.63}}, "Ti": {"O": {"number": 5.434, "median_distance_angstrom": 1.931}}}, "spectrum": {"note": "Near and below the gap it includes the defect states that so fast a quench leaves.", "photon_energy_ev": [3.3, 3.8, 4.3, 4.8, 5.3, 5.8, 6.3, 6.8, 7.3], "epsilon_2": [0.0, 0.011, 0.041, 0.295, 1.076, 1.885, 2.26, 2.558, 3.206]}, "notes_on_the_results": {"remarks": ["Cell 4 gave no elastic constants. They came out unstable, which this method's noise can cause.", "HSE06's highest filled and lowest empty levels at Γ, which may be a defect's, lie 3.73, 4.55, 4.13, 4.13 eV apart in the cells. It puts the six levels on each side of the gap 1.24 eV further apart, on average, than r²SCAN does.", "Tauc's line is fitted to the cells' mean r²SCAN spectrum of independent electrons, raised by that much, where α is 30,000 to 200,000 cm⁻¹. α first reaches 10,000 cm⁻¹ at 4.55 eV and 100,000 cm⁻¹ at 5.25 eV.", "The cells' own indices are 2.052, 2.022, 2.019, 2.000, and those cells' mean density is 6.357 g/cm³."]}, "run_times": ["melt and quench on the learned potential PET-MAD-S 1.6 (with VASP's single points, to correct its pressure), 6 runs (99 to 102 atoms): 3,668 to 4,319 s each on 4 vCPUs (Intel Xeon).", "r²SCAN+rVV10 relaxation in VASP, 6 runs (99 to 102 atoms): 437 to 1,146 s each on 16 vCPUs (AMD EPYC, Intel Xeon).", "r²SCAN response to a field in VASP, 4 runs (99 to 102 atoms): 1,560 to 2,310 s each on 16 vCPUs (AMD EPYC).", "r²SCAN+rVV10 force constants in VASP, 4 runs (99 to 102 atoms): 487 to 1,506 s each on 16 vCPUs (AMD EPYC, Intel Xeon).", "r²SCAN+rVV10 elastic constants in VASP, 5 runs (99 to 102 atoms): 1,072 to 4,589 s each on 16 vCPUs (AMD EPYC, Intel Xeon).", "HSE06 levels in VASP, 4 runs (99 to 102 atoms): 273 to 326 s each on 16 vCPUs (AMD EPYC, Intel Xeon).", "r²SCAN optical spectrum in VASP, 4 runs (99 to 102 atoms): 690 to 848 s each on 16 vCPUs (AMD EPYC, Intel Xeon).", "r²SCAN+rVV10 elastic constants in VASP, with no result: 812 s on 16 vCPUs (AMD EPYC)."]}